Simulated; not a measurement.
{"property": "adsorption energy beyond DFT", "adsorbate": "ZrCl4", "adsorbate_name": "zirconium tetrachloride", "adsorbate_formula": "Cl4Zr", "surface": "bare W(110)", "series": ["Adsorption of compounds of Zr on bare W(110), changing the ligands", "Adsorption of the compounds MCl4 on bare W(110), changing the central atom M", "Adsorption of ZrCl4 on the close-packed faces of bare metals, changing the metal", "Adsorption of ZrCl4 on the metals, nitrides and oxides that meet in selective deposition, changing the surface"], "definition": "The energy of the slab with one adsorbate, less those of the relaxed clean slab and the free adsorbate, so that a negative one means binding. It has no zero-point, thermal or spin–orbit term.", "slab": "The slab was cut from the bulk crystal, with 4 atomic layers. The lowest 2 are held at the bulk's places. Its cell has 64 W, and one adsorbate on one side, which is 0.88 per nm².", "structures": "A value beyond DFT is from single points on r²SCAN+rVV10's lattice and structures, and not at its own minimum. The structure with the adsorbate is the lowest found in which it stays whole, from poses that learned potentials proposed. Its Zr is bonded to 4 W of the surface; 3 of its Cl are each bonded to 1 W of the surface; 1 of its Cl is bonded to 3 W of the surface.", "methods": {"RPA": "Exact exchange and the RPA's correlation on PBEsol's orbitals, with PAW, cutoffs of 570 eV for the orbitals and 200 eV for the response, and the DFT code's own corrections for that cutoff and for the mesh. It takes the whole slab, without spin, in a cell 22 Å high, with a shifted 2×2 mesh, and the free adsorbate in a box. The slab has Fermi–Dirac smearing of 0.1 eV.", "the functionals": "Plane-wave PAW DFT, with a dipole correction and Gaussian smearing of 0.2 eV, extrapolated to none. r²SCAN+rVV10 relaxed the slabs at a cutoff of 570 eV with a Γ-centred 3×3 mesh. rev-vdW-DF2 and vdW-DF2 each relaxed the lowest structure and its references again, with no search of its own (so a looser form may be lower in it) and with the slab scaled to its own lattice, at 510 eV (570 for vdW-DF2). The free adsorbate is in a box, at Γ with 0.01 eV of smearing. The DFT code's cutoffs are the middle of a smooth edge, and its single points have its search for lower electronic states. The slab's runs have no spin."}, "known_errors": {"beyond DFT": "This sort of face and adsorbate is unchecked against measurements. Against 16 measured energies of NH₃ and small organic molecules on Cu, Ag, Au and Pt, RPA erred by 0.12 eV (18%) on average, and missed our marks for changes between like cases; r²SCAN+rVV10 erred by 0.22 eV (31%) in the same cases. In tests of convergence alone, a finer mesh or a higher response cutoff moved the RPA by 0.01 eV (1%) on average.", "the functionals": "Against 16 measured energies of NH₃ and small organic molecules on Cu, Ag, Au and Pt, r²SCAN+rVV10 failed our check. It missed them by 0.22 eV on average (31% of their mean), always binding too strongly, and changes between like cases by 0.22 eV (42%). The other methods' errors in the energies were 11% in rev-vdW-DF2, 34% in vdW-DF2 and 55% in RPBE (4 cases). None of those adsorbates had Cl or Zr. Against the RPA on its own structures, on Cu, Ru, Mo and TiN, r²SCAN+rVV10 bound molecules more strongly by 0.42 eV on average (44%, in 38 cases), and atoms and radicals by 0.45 eV (12%, in 17). rev-vdW-DF2 did so by 21% and 13%. In 70 random cases, two searches that were at least as thorough as this one differed by over 0.05 eV in five (by up to 1.2 eV, or about 50%), and in a sixth only one of them found a minimum with the molecule whole. So a lower structure is missed in a few per cent or more. In 25 cases, 1.3 to 2 times the area moved the energy by 0.02 eV on average (1%), and 0.19 at most. On ten metallic faces two more held layers moved CO's and O's energies by 0.06 eV on average (2%), and by 0.13 at most."}, "doubts": ["Some of these results are doubtful; see the notes after them."], "adsorption_energy_eV": {"RPA": -3.05, "r²SCAN+rVV10": -3.44, "rev-vdW-DF2": -3.08, "vdW-DF2": -1.68}, "agreement": "All the methods agree on the sign.", "structure": {"about": "In Å, from the slab's nearest atom, with z along the outward normal.", "cell_ang": [[10.951, 0.0, 0.0], [-3.65, 10.325, 0.0], [0.0, 0.0, 28.0]], "adsorbate": ["Zr -1.03 -1.50 2.22", "Cl -3.06 -0.08 2.61", "Cl 1.03 -2.91 2.55", "Cl -2.10 -4.22 1.97", "Cl 0.39 0.54 2.46"], "nearest_atoms_of_the_slab": ["W 0.00 0.00 0.00", "W 0.88 -2.60 0.02", "W -0.90 -5.24 -0.05", "W -2.75 -0.08 0.06", "W -1.90 -2.65 -0.11", "W -3.70 -5.19 -0.07", "W 2.75 -0.03 -0.09", "W -0.95 2.58 -0.08", "W 1.81 -5.20 -0.08", "W 1.82 2.57 -0.12", "W -5.50 -0.03 -0.08", "W -4.65 -2.59 -0.10", "W 3.62 -2.62 -0.08", "W -3.68 2.54 -0.08"]}, "notes_on_the_results": {"doubts": ["The RPA's value includes a correction of +0.41 eV for its mesh, which may be too coarse.", "It counts as whole, but has 1 Zr–Cl bond stretched by over 18%, and so has gone part of the way to a reaction."]}, "run_times": ["the RPA on PBEsol's orbitals, in the DFT code, 2 runs (64 to 69 atoms): 197 to 201 s each on one H200.", "the RPA on PBEsol's orbitals, for the free adsorbate, in the DFT code (5 atoms): 24 s on one H200."]}